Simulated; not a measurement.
{"property": "XPS core-level shifts at a defect", "host": "hexagonal La₂O₃", "formula": "La2O3", "space_group": "P-3m1", "defect": "Si on a site of La next to Zr on a site of La", "symbol": "Si_La–Zr_La(+2)", "charge": 2, "series": ["Core-level shifts of Si in hexagonal La₂O₃", "Core-level shifts of Zr in hexagonal La₂O₃", "Core-level shifts of the host's atoms around a guest on a site of La next to Zr on a site of La in hexagonal La₂O₃"], "method": "Every value is calculated by DFT, and not measured, in the plane-wave PAW program VASP 6.6.1. The cell has 120 sites, on a lattice from r²SCAN in our DFT code, with one mean-value k-point, a cutoff of 410 eV and the PAW files La, O, Si_GW and Zr_sv. The start is the lowest state of this charge in an earlier search of many sites, shapes and spins, in r²SCAN and HSE06. Its relaxation is in the meta-GGA r²SCAN, as a closed shell. That state's bonds, charges and core levels are used to choose at most three atoms, within 5.5 Å of the defect. On that structure, r²SCAN, the screened hybrid HSE06 and the GGA PBEsol give each one's binding energy as the difference of two total energies (ΔSCF), without and with a whole core hole. Its electron leaves the cell, the valence electrons relax, and the atoms and the other core electrons are held. The hole has no spin, and there is no spin–orbit coupling. Such an energy holds a constant of the PAW file, so only its shift is given, from a reference in the same supercell. Our own code aligns each cell with the perfect one by its far atoms' core levels, and takes out the potential of a charged defect's images, as Kumagai and Oba's point charges (Phys. Rev. B 89, 195205) in the crystal's calculated static permittivity. Bader charges are from critic2, with the smooth valence density summed in the whole density's basins, so they can differ from all-electron ones. The warm-ups start from neutral atoms' density, which in a charged cell draws a harmless warning from VASP's mixer (BRMIX).", "definitions": "A positive shift is to a higher binding energy. It's that between two peaks of one sample, with one Fermi level, in the limit of few defects. A defect that moves the Fermi level also moves all the peaks together, which isn't counted. A charged defect's own potential is counted, with no screening by free carriers or by a nearby defect of the other sign. The initial-state part is from the Kohn–Sham core level in the ground state, and the screening part is the rest, which is negative where the electrons screen the hole better than at the reference. The final state is the one that an SCF with a closed shell reached, and there are no satellites, widths or intensities. Few atoms lie beside a dilute defect, so a shift doesn't show that its peak could be seen. A small v is a vacancy.", "lab_check": "This method missed its lab check, whose mark was a mean miss of 25%. On 36 shifts of a host's atom with one or two known bonds changed, r²SCAN's mean miss was 0.63 eV, or 56% of the measured shifts' mean size (59% in HSE06 and 52% in PBEsol). Of the 34 that were measured at 0.3 eV or more, it gave 33 the right sign and 1 almost no shift, but it gave the smaller shift of Si–H in silicon the wrong sign. All are lines of O, C, Si, Ge or As, so no metal's line was checked, and none was measured at a lone defect in a bulk crystal. They are of the same bond at a surface, at an interface or in a film, where its strain, screening and charge differ. Our shift was too large in 13 of the 14 where our defect was charged (mostly O–H), and too small in 15 of the 22 where it was neutral. On 6 shifts between two forms of a guest, mostly in heavily doped or implanted samples, r²SCAN's mean miss was 2.55 eV (89%), with every sign right. Most of that miss is from two shifts in SiO₂ between forms of opposite charge, which it made about 2.5 times too large.", "known_error": "In our tests in r²SCAN, a cell about twice as large moved 35 shifts at 16 charged defects by a mean 0.02 eV (1.5% of their mean size) and at most 0.08, and 12 shifts at 6 neutral ones by a mean 0.04 eV (6%) and at most 0.15, at a deep defect in silicon. A cutoff of 600 eV with harder PAW files for the light elements moved 20 shifts by a mean 0.01 eV (0.7%). Like atoms' core levels in the perfect cells differ by up to 0.04 eV, and mostly by under 0.01, so a shift of under 0.1 eV means little. Searching 61 defects again, with three times the random moves, found a lower state at 7 of their 183 stable charges (4%).", "notes": ["In our tests on a few gas molecules, the frozen core of this PAW file for Si made Si 2p shifts about 10% larger than all-electron ΔSCF's in PySCF with bonds to F or Cl, and about 20% with bonds to O."], "lines": [{"line": "Si 2p", "atom": "Si1", "which": "the defect's own Si", "neighbours_in_r²SCAN": "4 O at 1.63 to 1.68 Å", "Bader_charge_in_r²SCAN_e": 3.15, "against": "the line of Si_La(+1) in the same crystal", "shift_eV": {"r²SCAN": 0.04, "HSE06": 0.04, "PBEsol": 0.04}, "agreement_between_methods": "The three methods agree that it's within 0.1 eV of zero. They span 0.00 eV.", "parts_in_r²SCAN_eV": {"initial_state": 0.04, "screening": 0.0}, "alignment_and_images_included_in_r²SCAN_eV": 0.08, "reference_sites_in_r²SCAN": [{"neighbours": "4 O at 1.65 to 1.68 Å", "Bader_charge_e": 3.15}]}, {"line": "Zr 3d", "atom": "Zr2", "which": "the defect's own Zr", "neighbours_in_r²SCAN": "6 O at 2.10 to 2.20 Å", "Bader_charge_in_r²SCAN_e": 2.61, "against": "the line of Zr_La(+1) in the same crystal", "shift_eV": {"r²SCAN": 0.13, "HSE06": 0.15, "PBEsol": 0.1}, "agreement_between_methods": "The three methods don't settle the sign, as at least one is within 0.1 eV of zero. They span 0.05 eV, or 39% of their mean size.", "parts_in_r²SCAN_eV": {"initial_state": 0.03, "screening": 0.1}, "alignment_and_images_included_in_r²SCAN_eV": 0.0, "reference_sites_in_r²SCAN": [{"neighbours": "6 O at 2.06 to 2.24 Å", "Bader_charge_e": 2.58}]}, {"line": "O 1s", "atom": "O6", "which": "the O whose bonds the defect changes most, or one of several such, which is on or near a site of its own, 1.7 Å from the nearest part of the defect", "neighbours_in_r²SCAN": "1 Si at 1.68 Å, 1 Zr at 2.20 Å and 2 La at 2.54 Å", "Bader_charge_in_r²SCAN_e": -1.54, "against": "the line of O on the same kind of site in the perfect crystal", "shift_eV": {"r²SCAN": 1.62, "HSE06": 1.68, "PBEsol": 1.48}, "shift_from_the_mean_line_of_all_its_sites_eV": {"r²SCAN": 1.75, "HSE06": 1.81, "PBEsol": 1.61}, "agreement_between_methods": "The three methods agree on the sign. They span 0.20 eV, or 13% of their mean size.", "parts_in_r²SCAN_eV": {"initial_state": 0.94, "screening": 0.68}, "alignment_and_images_included_in_r²SCAN_eV": 0.04, "reference_sites_in_r²SCAN": [{"share": 0.33, "neighbours": "6 La at 2.73 Å", "Bader_charge_e": -1.44, "shift_from_the_mean_eV": -0.26}, {"is_this_atom's": true, "share": 0.67, "neighbours": "4 La at 2.37 to 2.45 Å", "Bader_charge_e": -1.36, "shift_from_the_mean_eV": 0.13}]}], "structure_in_r²SCAN": {"shape": "One Si lies 0.76 Å from a 7-fold site of La, with 4 O at 1.63 to 1.68 Å. One Zr lies 0.32 Å from a 7-fold site of La, with 6 O at 2.10 to 2.20 Å. Those two atoms are 3.49 Å apart.", "largest_force_eV_per_Å": 0.03, "triplet_above_the_closed_shell_at_this_structure_and_k_point_eV": 4.24, "nearest_and_most_shifted_atoms": {"columns": "atom, x, y and z (Å from the defect's middle), Bader charge (e), and initial-state shift (eV; La 3d, O 1s, Si 2p and Zr 3d) from its own site in the perfect crystal, or for one of the defect's own atoms from its reference", "rows": ["Si1 0.000 1.128 1.335 +3.15 +0.04", "Zr2 0.000 -1.128 -1.334 +2.61 +0.03", "O3 0.001 -0.338 2.052 -1.55 +0.46", "O4 1.393 2.018 1.492 -1.55 +0.72", "O5 -1.394 2.017 1.493 -1.55 +0.72", "O6 -0.001 0.826 -0.316 -1.54 +0.94", "O7 0.001 -2.901 -2.457 -1.39 +0.73", "O8 1.606 -1.978 -0.261 -1.37 +0.44", "O9 -1.607 -1.978 -0.261 -1.37 +0.44", "O10 -1.584 -0.128 -2.483 -1.41 +0.49", "O11 1.585 -0.126 -2.481 -1.41 +0.49", "La12 1.905 2.296 -1.113 +2.10 +0.46", "La13 -1.907 2.296 -1.114 +2.10 +0.47", "O14 0.000 3.817 3.625 -1.39 -0.22", "O15 0.001 -1.065 -4.892 -1.35 +0.02", "La16 -1.931 -2.207 -4.135 +2.10 -0.03", "La17 1.970 -4.343 -0.962 +2.09 +0.48"]}, "references": {"Si_La(+1)": "One Si lies 0.91 Å from a 7-fold site of La, with 4 O at 1.65 to 1.68 Å.", "Zr_La(+1)": "One Zr lies on a 7-fold site of La, with 6 O at 2.06 to 2.24 Å."}, "primitive_cell_Å": ["3.9352 0.0000 0.0000", "-1.9676 3.4080 0.0000", "0.0000 0.0000 6.1270"], "supercell_matrix": [[2, 4, 0], [2, -2, 0], [-1, -2, -2]], "nearest_image_Å": 13.6}, "run_times": ["r²SCAN relaxation in VASP, with core levels and a triplet's single point, 3 runs (120 atoms): 2,745 to 4,998 s each on 16 vCPUs (AMD EPYC, Intel Xeon).", "r²SCAN relaxation of the perfect cell in VASP, with core levels (120 atoms): 1,021 s on 16 vCPUs (AMD EPYC).", "r²SCAN single point in VASP, and its Bader charges in critic2, 4 runs (120 atoms): 353 to 2,693 s each on 16 vCPUs (AMD EPYC).", "r²SCAN single points without a core hole and with each, in VASP, from a semilocal warm-up, 4 runs (120 atoms): 1,873 to 3,698 s each on 16 vCPUs (AMD EPYC, Intel Xeon).", "HSE06 single point without a core hole, in VASP, from a semilocal warm-up, 4 runs (120 atoms): 1,283 to 1,659 s each on 16 vCPUs (AMD EPYC, Intel Xeon).", "HSE06 single point with a core hole, in VASP, from a semilocal warm-up, 7 runs (120 atoms): 1,027 to 2,288 s each on 16 vCPUs (AMD EPYC, Intel Xeon).", "PBEsol single points without a core hole and with each, in VASP, from a semilocal warm-up, 4 runs (120 atoms): 351 to 1,007 s each on 16 vCPUs (AMD EPYC).", "PBEsol single point without a core hole, in VASP, from a semilocal warm-up (120 atoms): 292 s on 16 vCPUs (AMD EPYC)."]}